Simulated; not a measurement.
{"formula": "La4FeSb2S10", "space_group": "Pbcm", "property": "band gap", "method": {"name": "HSE06, without phonons or spin–orbit coupling, but for the values that name the coupling", "program": "dft", "known_error": "In our tests on 44 magnetic insulators of 3d metals, HSE06 missed the measured gap, mostly an edge of absorption, by 0.7 eV on average, and was usually too wide."}, "notes": ["HSE06 can open a false gap in a magnetic chalcogenide, pnictide or intermetallic compound of V, Cr, Fe, Co or Ni that is really a metal, or make a real gap far too wide: in one of our tests three times the measured one.", "That is with the moments along c, and is only an estimate, since a magnet's band edges may be other states in the two methods.", "The remaining notes are on the crystal's structure and ground state.", "r²SCAN can choose the wrong magnetic order, or give one to a crystal that really has none."], "caution": "The crystal's structure or ground state is in some doubt; see the notes after the results.", "values": {"band_gap_eV": 2.03, "gap_type": "direct", "valence_top_at": "Γ", "conduction_bottom_at": "Γ", "least_direct_gap_eV": 2.03, "band_gap_with_spin_orbit_eV": 2.03}, "measured": ["Measured on La4FeSb2S10 (phase not stated): optical gap 1.0 eV."], "structure": {"cell": {"a": 15.109, "b": 7.679, "c": 13.352}, "sites": [["La", "4c", 0.1245, 0.25, 0], ["La", "4c", 0.6256, 0.25, 0], ["La", "4d", 0.1907, 0.618, 0.25], ["La", "4d", 0.4376, 0.3773, 0.25], ["Fe", "4c", 0.3767, 0.25, 0], ["Sb", "4d", 0.0366, 0.9566, 0.25], ["Sb", "4d", 0.2841, 0.0455, 0.25], ["S", "4d", 0.1265, 0.2354, 0.25], ["S", "4d", 0.3739, 0.7598, 0.25], ["S", "8e", 0.0441, 0.5744, 0.1049], ["S", "8e", 0.2088, 0.588, 0.605], ["S", "8e", 0.2914, 0.0768, 0.6012], ["S", "8e", 0.4639, 0.0884, 0.1045]], "relaxed_in": "r²SCAN", "starting_structure": "a measured one from the Crystallography Open Database"}, "ground_state": {"method": "r²SCAN", "program": "dft", "energy_above_hull_meV_per_atom": 0, "band_gap_eV": 0.39, "band_gap_with_spin_orbit_eV": 0.39, "magnetic_order": "antiferromagnetic"}, "notes_on_the_results": {"notes": ["Spin–orbit coupling doesn't change the gap in r²SCAN on this structure, and so is taken not to change HSE06's.", "The coupling changes the ground state's gap by at most a third, and on average narrows its direct gaps by under a third of the least one, so the bands are taken not to be inverted by it.", "The remaining notes are on the crystal's structure and ground state.", "The ground state's band edges weren't searched for again with spin–orbit coupling, so its gap with that may be too wide."]}, "run_times": {"this_property": ["HSE06 single point (68 atoms, 4 k-points, spin-polarised): 3.7 min on 32 vCPUs (AMD EPYC)."]}}